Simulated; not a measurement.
{"formula": "Na2SrV2O7", "space_group": "R32", "property": "relaxed structure and formation energy", "method": {"name": "r²SCAN", "program": "dft", "known_error": "On oxides and halides in our tests, it missed measured formation enthalpies by 0.07 eV per atom and volumes by 1% on average. Its competing phases and elements may have used any of our builds. Put on one zero, their energies agreed within 0.13 meV per atom in nine of ten, but about one magnetic run in fifty ended in another state."}, "notes": ["A learned potential took the relaxation's first steps, and DFT finished it. No distortion of lower symmetry was looked for, except any that an order of spins or orbitals brings, so the crystal may be unstable against one.", "The hull is built from a list of measured and predicted phases of these elements, in the same method. Most of those were relaxed by a learned potential and then loosely by DFT, which in a few left the potential's cell as it was.", "In our tests the cohesive energies of 22 transition metals missed by 0.4 eV per atom on average, and a compound carries its elements' errors in proportion.", "A label such as O1 counts that element's sites, in the structure's order.", "The formation energy is relative to bcc Na, fcc Sr (ferromagnetic in r²SCAN, unlike the real metal; the moments lower that metal by about 8 meV per Sr atom), bcc V and O₂ molecules.", "Our list of phases has no other structure of this formula, so none was compared.", "In a chromate or an alkali metal's vanadate, the gap in r²SCAN can be too wide, as four were by 15 to 23% in our tests."], "structure": {"cell": {"a": 5.752, "c": 23.13}, "sites": [["Na", "6c", 0, 0, 0.248], ["Sr", "3a", 0, 0, 0], ["V", "6c", 0, 0, 0.4228], ["O", "3b", 0, 0, 0.5], ["O", "18f", 0.0249, 0.2894, 0.6006]], "relaxed_in": "r²SCAN", "before_relaxation": {"source": "a calculated one from the Alexandria database", "space_group": "R32", "cell": {"a": 5.836, "c": 23.48}, "sites": [["Na", "6c", 0, 0, 0.2504], ["Sr", "3a", 0, 0, 0], ["V", "6c", 0, 0, 0.4227], ["O", "3b", 0, 0, 0.5], ["O", "18f", 0.0265, 0.2912, 0.6011]]}}, "values": {"formation_energy_eV_per_atom": -2.627, "energy_above_hull_meV_per_atom": 71, "cohesive_energy_eV_per_atom": 5.39, "band_gap_eV": 3.97, "gap_is_direct": false, "least_direct_gap_eV": 4.0, "density_g_per_cm3": 2.61, "volume_Å3_per_atom": 18.41, "magnetic_order": "none", "dimensions_of_bonding": 3, "is_polar": false, "nearest_neighbours_Å": {"V–O": 1.69, "Na–O": 2.24, "Sr–O": 2.52}, "neighbours": {"Na": "3 O at 2.24 Å [NaO₃, with angles of 116°]", "Sr": "6 O at 2.52 Å [distorted SrO₆ trigonal prism]", "V": "4 O (3 at 1.69 and 1 at 1.79 Å) [VO₄ tetrahedron]", "O1": "2 V at 1.79 Å (180° apart)", "O2": "1 V at 1.69 Å, 1 Na at 2.24 Å and 1 Sr at 2.52 Å"}, "shortest_distances_of_other_pairs_Å": {"Na–V": 3.32, "V–V": 3.57, "Na–Sr": 3.86, "Sr–V": 3.91}, "lowest_mixture_of_other_formulas": [{"formula": "NaSrVO4", "space_group": "P2_1/c", "share_of_atoms": 0.583, "formation_energy_eV_per_atom": -2.839, "structure_is_from": "OQMD"}, {"formula": "NaVO3", "space_group": "C2/c", "share_of_atoms": 0.417, "formation_energy_eV_per_atom": -2.502, "structure_is_from": "the Materials Project"}], "energy_above_that_mixture_meV_per_atom": 71}, "notes_on_the_results": {"notes": ["Through its 3 O, Na shares corners with 3 Sr and 3 V. Through its 6 O, Sr shares corners with 6 Na and 6 V. Through its 4 O, V shares corners with 3 Na, 3 Sr and 1 V (V–O–V 180°).", "No moments survive from a start with parallel spins.", "The band gap is indirect, from the zone-boundary point k = (0.5, 0, 0.5) to a point near k = (0, 0, 0.2). The least direct gap lies at the zone-boundary point k = (0.5, 0, 0.5). Here k is in the reciprocal axes of the conventional cell."]}, "run_times": {"relaxation_and_ground_state": ["The learned potential PET-OMat, first guess at the structure, which DFT may not use (12 atoms): 11 s on 4 vCPUs (AMD EPYC).", "r²SCAN single point, 2 runs (12 atoms): 12 s (196 k-points) and 14 s (49 k-points, spin-polarised) on 4 vCPUs (Intel Xeon).", "r²SCAN relaxation (12 atoms, 49 k-points, 7 steps): 18 s on 4 vCPUs (Intel Xeon).", "r²SCAN single point with band energies, 3 runs (12 atoms, 49 k-points): from 14 s (bands at 18 k-points) to 26 s (bands at 49 k-points) on 4 vCPUs (Intel Xeon), summing to 60 s.", "Together these used 7.7 vCPU-minutes."]}}